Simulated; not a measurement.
{"formula": "NbFeSb", "space_group": "F-43m", "property": "sound speeds, the Debye temperature, and rough estimates of the thermal conductivity", "method": {"name": "Christoffel's equation for sound, starting from the crystal as relaxed in optB86b-vdW", "program": "VASP 6.6.1", "run_in": "optB86b-vdW", "by_quantity": ["Debye temperature, longitudinal speed of sound, transverse speed of sound: optB86b-vdW, from the elastic constants"], "in_general": "The elastic constants, from strained cells in the ground state's own method, give the speeds and the Debye temperature. Cahill's model gives the conductivity of a glass, and Slack's formula a rough one for the crystal, with no scattering calculated and the anharmonicity guessed from Poisson's ratio. In our test on 51 measured crystals, with r²SCAN's elastic constants, Slack's was typically off by a factor of 2.6, either way. The ground state's own program gives the stresses. Our own scripts fit the elastic constants to them, and apply the published formulas."}, "values": {"longitudinal_sound_speed_of_a_polycrystal_in_km/s": 5.74, "shear_sound_speed_of_a_polycrystal_in_km/s": 3.09, "Debye_mean_of_the_sound_speeds_in_km/s": 3.43, "highest_sound_speed_in_any_direction_in_km/s": 6.13, "lowest_sound_speed_in_any_direction_in_km/s": 2.78, "acoustic_impedance_of_a_polycrystal_in_MRayl": 49.7, "Debye_temperature_from_the_elastic_constants_in_K": 395, "least_lattice_thermal_conductivity_at_300_K_by_Cahill's_model_in_W/(m_K)": 0.88, "lattice_thermal_conductivity_at_300_K_by_Slack's_formula_in_W/(m_K)": 23.6}, "structure": {"cell": {"a": 5.922}, "sites": [["Nb", "4a", 0, 0, 0], ["Fe", "4c", 0.25, 0.25, 0.25], ["Sb", "4b", 0.5, 0.5, 0.5]], "relaxed_in": "optB86b-vdW", "starting_structure": "a calculated one from the Materials Project"}, "notes_on_the_results": {"notes": ["Sound, from the elastic constants by VASP's optB86b-vdW: in a polycrystal 5.74 km/s lengthwise and 3.09 in shear, from a bulk modulus of 175 GPa, a shear modulus of 82.8 GPa and a density of 8.65 g/cm³. Its acoustic impedance is 49.7 MRayl.", "The three waves' speeds in km/s are 6.13, 2.78 and 2.78 along a. Over all directions they range from 2.78 to 6.13.", "Debye temperature: 395 K, from a mean speed of 3.43 km/s, which is over the single crystal's directions and weights the slowest waves most.", "Cahill's model gives 0.88 W/(m K) at 300 K for the conductivity that its lattice would have as a glass, which is roughly the least that it could have.", "Slack's formula gives 24 W/(m K) at 300 K, for 3 atoms in the primitive cell and a Grüneisen parameter of 1.74, which is only guessed from Poisson's ratio, 0.30. No scattering of phonons was calculated."]}, "run_times": {"this_calculation": ["The learned potential PET-OMat, finite-difference Hessian to precondition DFT's relaxation, 2 runs (3 atoms): 10 s each on 4 vCPUs (AMD EPYC).", "VASP, optB86b-vdW relaxation in a fixed cell for the elastic constants, 2 runs (3 atoms, 1,024 k-points, 3 steps): 2.3 to 2.4 min each on 16 vCPUs.", "Together these used 77 vCPU-minutes."]}}